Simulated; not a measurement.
{"formula": "CsRbS", "space_group": "P4/nmm", "property": "relaxed structure and formation energy", "method": {"name": "r²SCAN+rVV10", "program": "dft"}, "notes": ["A learned potential took the relaxation's first steps, and DFT finished it. No distortion of lower symmetry was looked for, except any that an order of spins or orbitals brings, so the crystal may be unstable against one.", "The hull is built from a list of measured and predicted phases of these elements, in the same method. Most of those were relaxed by a learned potential and then loosely by DFT, which in a few left the potential's cell as it was.", "The formation energy is relative to bcc Cs, bcc Rb and orthorhombic S₈.", "The gap in r²SCAN+rVV10 is typically 20 to 30% too narrow, by our tests."], "values": {"formation_energy_eV_per_atom": -1.243, "energy_above_hull_meV_per_atom": 31, "cohesive_energy_eV_per_atom": 2.8, "band_gap_eV": 2.26, "gap_is_direct": false, "least_direct_gap_eV": 2.28, "density_g_per_cm3": 3.39, "volume_Å3_per_atom": 40.92, "magnetic_order": "none", "dimensions_of_bonding": 3, "is_polar": false, "nearest_neighbours_Å": {"Rb–S": 3.35, "Cs–S": 3.48}, "neighbours": {"Cs": "4 S at 3.48 Å [CsS₄ tetrahedron]", "Rb": "4 S at 3.35 Å [RbS₄ tetrahedron]", "S": "4 Rb at 3.35 Å and 4 Cs at 3.48 Å [SRb₄Cs₄ cube]"}, "shortest_distances_of_other_pairs_Å": {"Cs–Rb": 3.94, "Cs–Cs": 3.95, "Rb–Rb": 3.95}, "lowest_mixture_of_other_formulas": [{"formula": "Cs2S", "space_group": "Pnma", "share_of_atoms": 0.5, "formation_energy_eV_per_atom": -1.279, "structure_is_from": "the Materials Project"}, {"formula": "Rb2S", "space_group": "Fm-3m", "share_of_atoms": 0.5, "formation_energy_eV_per_atom": -1.227, "structure_is_from": "the Materials Project"}], "energy_above_that_mixture_meV_per_atom": 10}, "structure": {"origin_choice": 2, "cell": {"a": 5.582, "c": 7.879}, "sites": [["Cs", "2a", 0.75, 0.25, 0], ["Rb", "2b", 0.75, 0.25, 0.5], ["S", "2c", 0.25, 0.25, 0.2642]], "relaxed_in": "r²SCAN+rVV10", "before_relaxation": {"source": "a calculated one from the Open Quantum Materials Database", "space_group": "P4/nmm", "origin_choice": 2, "cell": {"a": 5.661, "c": 8.004}, "sites": [["Cs", "2a", 0.75, 0.25, 0], ["Rb", "2b", 0.75, 0.25, 0.5], ["S", "2c", 0.25, 0.25, 0.2629]]}}, "notes_on_the_results": {"notes": ["The crystal lies 31 meV per atom above another structure of this formula, one built by analogy with a form of CsTlS, in space group Pnma. That structure has a formation energy of −1.274 eV per atom and 36.9 Å³ per atom, and is listed with 12 atoms in its primitive cell. On its own mesh of k-points, that structure's gap is 2.8 eV in r²SCAN+rVV10.", "The relaxed crystal is itself among the listed phases, one from OQMD.", "No moments survive from a start with parallel spins.", "The band gap is indirect, from M to Γ. The least direct gap lies at Γ."], "on_the_method": {"known_error": "On compounds with a large volume per atom in our tests, it missed measured formation enthalpies by 0.06 eV per atom and volumes by 1.7% on average. Its competing phases and elements may have used any of our builds. Put on one zero, their energies agreed within 0.13 meV per atom in nine of ten, but about one magnetic run in fifty ended in another state."}}, "run_times": {"relaxation_and_ground_state": ["The learned potential PET-MAD, first guess at the structure, which DFT may not use (6 atoms): 11 s on 4 vCPUs (AMD EPYC).", "r²SCAN+rVV10 single point (6 atoms, 36 k-points, spin-polarised): 9 s on 4 vCPUs (Intel Xeon).", "r²SCAN+rVV10 relaxation, 2 runs (6 atoms): 7 s (150 k-points, 2 steps) and 9 s (36 k-points, 7 steps) on 4 vCPUs (Intel Xeon).", "r²SCAN+rVV10 single point with band energies, 2 runs (6 atoms, 36 k-points): 8 s (bands at 46 k-points) and 8 s (bands at 11 k-points) on 4 vCPUs (Intel Xeon).", "Together these used 3.5 vCPU-minutes."]}}